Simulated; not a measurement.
{"formula": "C24H32N6NiO12", "space_group": "P-1", "property": "Bader charges", "method": {"name": "r²SCAN+rVV10, with Bader's analysis of the density", "program": "our DFT code", "known_error": "In our tests on over 100 crystals, our DFT code's and VASP's mean charges of an element differed by 0.01 e in the median, and by about 0.3 e at most, in perchlorates, where our DFT code's match a calculation with all the electrons."}, "notes": ["Sites are numbered by element in the order of the structure's list, and are given only where an element's atoms differ by 0.05 e or more.", "A Bader charge is not an oxidation state: in a salt it's usually smaller, and in an alloy it also counts how the atoms share the space.", "Our own script averages the atoms' charges, and gives any maximum of the density on a bond between two like atoms of a non-metal or metalloid to those atoms.", "The remaining notes are on the crystal's structure and ground state.", "Without a U, the gap in r²SCAN+rVV10 of a compound with moments on an open d shell can be several times too narrow.", "r²SCAN+rVV10 can choose the wrong magnetic order, or give one to a crystal that really has none."], "caution": "The crystal's structure or ground state is in some doubt; see the notes after the results.", "values": {"mean_charges_e": {"N": -1.28, "H": 0.2, "Ni": 1.27, "C": 0.63, "O": -1.26}, "charges_of_unlike_sites_e": {"N1": -1.1, "N2": -1.37, "N3": -1.37, "H1": 0.05, "H2": 0.07, "H3": 0.09, "H4": 0.09, "H5": 0.05, "H6": 0.07, "H7": 0.07, "H8": 0.11, "H9": 0.1, "H10": 0.06, "H11": 0.66, "H12": 0.06, "H13": 0.52, "H14": 0.54, "H15": 0.14, "H16": 0.51, "C1": 0.28, "C2": -0.04, "C3": 1.73, "C4": 0.33, "C5": 1.7, "C6": -0.01, "C7": 1.73, "C8": 0.3, "C9": 0.01, "C10": 0.0, "C11": 0.45, "C12": 1.12}, "mean_basin_volumes_Å3": {"N": 12.8, "H": 5.0, "Ni": 8.9, "C": 7.9, "O": 16.6}}, "structure": {"cell": {"a": 8.443, "b": 8.703, "c": 9.613, "alpha": 85.36, "beta": 67.56, "gamma": 86.84}, "sites": [["N", "2i", 0.1203, 0.103, 0.1253], ["N", "2i", 0.4796, 0.209, 0.7049], ["N", "2i", 0.483, 0.7559, 0.5467], ["H", "2i", -0.0191, 0.4693, 0.6614], ["H", "2i", 0.0371, 0.7976, 0.6714], ["H", "2i", 0.0251, 0.3186, 0.0793], ["H", "2i", 0.076, 0.0368, 0.3554], ["H", "2i", 0.109, 0.3337, 0.7195], ["H", "2i", 0.1329, 0.3552, 0.5265], ["H", "2i", 0.2157, 0.2604, 0.939], ["H", "2i", 0.2258, 0.5307, 0.83], ["H", "2i", 0.2918, 0.5742, 0.3616], ["H", "2i", 0.3323, 0.0214, 0.1824], ["H", "2i", 0.3313, 0.5788, 0.0675], ["H", "2i", 0.3753, 0.0559, -0.0119], ["H", "2i", 0.3813, 0.1352, 0.7259], ["H", "2i", 0.4214, 0.1645, 0.4768], ["H", "2i", 0.4493, 0.7252, 0.7715], ["H", "2i", 0.4778, 0.7712, 0.2121], ["Ni", "1a", 0, 0, 0], ["C", "2i", 0.0064, 0.0883, 0.287], ["C", "2i", 0.1096, 0.4162, 0.6276], ["C", "2i", 0.1543, 0.0028, 0.6807], ["C", "2i", 0.1496, 0.2618, 0.0611], ["C", "2i", 0.2462, 0.3634, 0.1209], ["C", "2i", 0.2387, 0.5379, 0.5985], ["C", "2i", 0.256, 0.843, 0.0773], ["C", "2i", 0.2801, 0.0117, 0.0953], ["C", "2i", 0.2823, 0.5832, 0.717], ["C", "2i", 0.3172, 0.6084, 0.4568], ["C", "2i", 0.405, 0.6903, 0.6875], ["C", "2i", 0.4409, 0.7208, 0.4302], ["O", "2i", 0.1315, 0.8107, 0.0454], ["O", "2i", 0.1889, 0.0344, 0.7935], ["O", "2i", 0.2447, 0.0368, 0.5466], ["O", "2i", 0.2669, 0.337, 0.2392], ["O", "2i", 0.2956, 0.4865, 0.0282], ["O", "2i", 0.3675, 0.7462, 0.0908]], "relaxed_in": "r²SCAN+rVV10", "starting_structure": "a measured one from the Crystallography Open Database"}, "ground_state": {"method": "r²SCAN+rVV10", "program": "our DFT code", "energy_above_hull_meV_per_atom": 148, "magnetic_order": "ferromagnetic", "kind_of_order_is_decided_in_this_method": false}, "notes_on_the_results": {"notes": ["The basins leave out 2% of the cell, where the density is under 0.001 electrons per bohr³.", "The remaining notes are on the crystal's structure and ground state.", "Its volume ends 6% smaller than in the measured structure from which it began. The calculation leaves out thermal and zero-point expansion.", "The magnetic order is undecided, since the lowest states are too close to rank with confidence. The spins lie 8.4 Å or more apart and hardly couple, so they would be paramagnetic at all but the lowest temperatures."]}, "run_times": {"this_property": ["Our DFT code, r²SCAN+rVV10 single point with Bader charges (75 atoms, 72 k-points, spin-polarised): 1.8 min on 16 vCPUs (AMD EPYC)."]}}